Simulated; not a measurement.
{"formula": "TiC", "space_group": "Fm-3m", "property": "dilute substitutional solute", "of": {"solute": "Pd"}, "method": {"name": "r²SCAN supercell, relaxed in a fixed cell and corrected for its strain", "program": "dft", "known_error": "In pure non-magnetic metals, plain r²SCAN missed 22 measured heats of solution by 0.13 eV on average and up to 0.5, 32 changes of volume by 0.6 Å³ and up to 3.8, with transition metals' the worst, and 18 bindings with a vacancy by 0.07 eV and up to 0.2, and all three heats at saturation were 0.3 to 0.7 eV too high; no compound was checked."}, "notes": ["One atom of Pd took the place of one of Ti or C in a supercell of 72 atoms that repeats every 9.7 Å, and the atoms were relaxed in the fixed cell. Each of two unlike sites was calculated.", "No site between the atoms was calculated. Each relaxation kept its starting symmetry, so a lower form with less would have been missed. Zero-point motion and the entropy of vibrations are left out."], "structure": {"cell": {"a": 4.328}, "sites": [["Ti", "4a", 0, 0, 0], ["C", "4b", 0.5, 0.5, 0.5]], "relaxed_in": "r²SCAN", "starting_structure": "a measured one from the Crystallography Open Database"}, "values": {"replaces": "Ti", "heat_of_solution_from_its_element_eV": 3.19, "chemical_potential_of_the_replaced_atom_for_that_heat_from_its_element_eV": -1.96, "heat_of_solution_at_saturation_eV": 3.42, "change_of_volume_Å3_per_solute_atom": 0.9, "strongest_binding_with_a_neighbouring_vacancy_that_is_not_rare_at_that_chemical_potential_eV": 1.23, "that_vacancy_is_of": "C"}, "ground_state": {"method": "r²SCAN", "program": "dft", "energy_above_hull_meV_per_atom": 0, "magnetic_order": "none"}, "notes_on_the_results": {"notes": ["Its heat of solution on Ti is 3.19 eV, counted from fcc Pd (space group Fm-3m, ferromagnetic in r²SCAN, unlike the real metal; the moments lower it by about 10 meV per atom). That is for the growth of the host that favours the solute most, with a chemical potential, counted from the element at 0 K, of −1.96 eV for Ti, in equilibrium with elemental C. It would be 3.39 eV on C, in the growth that favours each. So those differences aren't site preferences. In a growth in which the host is poorest in Ti, the Pd prefers the site of Ti to that of C by 1.13 eV. In a growth in which the host is poorest in C, the Pd prefers the site of C to that of Ti by 0.74 eV. At saturation the heat on Ti is 3.42 eV, with chemical potentials, counted from the elements at 0 K, of −0.22 eV for Pd and −1.96 eV for Ti, in equilibrium with elemental C and solid TiPd₃ from the Materials Project. The higher that is, the less dissolves.", "Relaxing moves the nearest atoms: 6 C by 0.03 Å outwards on average. By the cell's stress and the host's bulk modulus, each atom of Pd would swell the crystal by 0.9 Å³, or 9% of a mean atom's volume. The Pd has next to no moment.", "Its binding energy with a vacancy of C at 2.16 Å is 1.23 eV, so they attract. There the Pd, which is on Ti, moves 0.04 Å towards the empty site. With other neighbours it is 0.32 eV for Ti at 3.06 Å. Each is counted from the solute and the vacancy in cells of their own, with every cell corrected for its strain. A lone vacancy takes 0.71 eV on C and 7.42 eV on Ti, in the growth for which the heat of solution is given. A kind that takes over 0.3 eV more than the cheapest is rare, and its binding doesn't count."]}, "run_times": {"this_property": ["Choice of a supercell: 4 s on 16 vCPUs (Intel Xeon).", "r²SCAN single point, 3 runs (2 atoms, 7,776 k-points): 40 to 48 s each on 4 vCPUs, summing to 2.3 min.", "r²SCAN single point, 14 runs: from 25 s (71 atoms, 3×3×3 k-mesh, spin-polarised) to 5.0 min (71 atoms, 6×6×6 k-mesh) on 16 vCPUs (AMD EPYC), summing to 26 min.", "r²SCAN relaxation in a fixed cell, 12 runs (3×3×3 k-mesh): from 17 s (72 atoms, 4 steps) to 92 s (71 atoms, 6 steps) on 16 vCPUs (AMD EPYC), summing to 7.7 min.", "Together these used 9.0 vCPU-hours.", "Its runs, timed or not, include those on the perfect crystal, but not any shared ones behind its elements' energies and its competing phases."]}}